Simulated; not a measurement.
{"formula": "Tl3TaS4", "space_group": "I-43m", "property": "relaxed structure and ground state", "method": {"name": "revPBE+D3", "program": "dft", "in_general": "The crystal is relaxed with density functional theory in a plane-wave PAW code, using revPBE+D3, with spin. That is revPBE, a GGA functional, with the D3(BJ) correction for dispersion forces. DFT starts from a learned potential's guess (PET-MAD or PET-OMat) where that lies near the starting structure, and from the starting structure too where the guess goes far. A few collinear magnetic orders are tried wherever a moment survives, and the relaxation keeps the starting symmetry unless such an order lowers it. All this is at 0 K, for perfectly ordered crystals, without zero-point energy, spin–orbit coupling or a Hubbard U.", "caveats": ["Spin–orbit coupling, which is left out, may narrow this gap. In our tests on 202 insulators with thallium, pooled over methods from PBE and r²SCAN to hybrids and G₀W₀, it took 0.15 eV off the gap in the median, and up to 1.0."]}, "caution": "Some of these results are doubtful; see the notes after them.", "values": {"volume_Å3_per_atom": 27.98, "density_g_per_cm3": 6.84, "formation_energy_eV_per_atom": -0.683, "band_gap_eV": 2.58, "least_direct_gap_eV": 2.61, "magnetic_order": "none"}, "structure": {"cell": {"a": 7.65}, "sites": [["Tl", "6b", 0, 0.5, 0.5], ["Ta", "2a", 0, 0, 0], ["S", "8c", 0.1725, 0.1725, 0.1725]], "relaxed_in": "revPBE+D3", "starting_structure": "a measured one from the Crystallography Open Database", "before_relaxation": {"space_group": "I-43m", "cell": {"a": 7.67}, "sites": [["Tl", "6b", 0, 0.5, 0.5], ["Ta", "2a", 0, 0, 0], ["S", "8c", 0.18, 0.18, 0.18]]}}, "measured": ["Measured at an unlisted temperature: a = 7.670 Å (Crevecoeur, Acta Crystallographica 17, 757, 1964; COD 2310548). The relaxed volume is 0.8% smaller. In the measured cell, the relaxed fractional coordinates put every atom within 0.10 Å of its measured place."], "notes_on_the_results": {"notes": ["Relaxed Tl₃TaS₄: space group I-43m, 8 atoms in the primitive cell, 27.98 Å³ per atom, 6.84 g/cm³", "Neighbours: Tl has 4 S at 3.12 Å [TlS₄, with angles of 73 and 130°]. Ta has 4 S at 2.29 Å [TaS₄ tetrahedron]. S has 1 Ta at 2.29 Å and 3 Tl at 3.12 Å. The shortest Tl–Tl distance is 3.82 Å and Tl–Ta 3.82 Å.", "Formation energy: −0.683 eV per atom, from hcp Tl (space group P6_3/mmc), bcc Ta (space group Im-3m) and orthorhombic S₈ (space group Fddd).", "D3's coefficients for Tl aren't steady in this crystal. As its lengths go from 85% to 102%, their change moves D3's energy by 8.9 meV per atom, by the program s-dftd3. In our tests of HSE06+D3, crystals in which it moved by over 8 meV per atom typically came out 2% larger in volume than in r²SCAN+rVV10, and others 3% smaller. So this cell and its energy may be false.", "Magnetism: no moments survive from a start with parallel spins.", "Band gap (revPBE+D3): 2.58 eV, indirect, from N to H. The least direct gap is 2.61 eV, at N. Spin–orbit coupling, which is left out, may narrow this gap. In our tests on 202 insulators with thallium, pooled over methods from PBE and r²SCAN to hybrids and G₀W₀, it took 0.15 eV off the gap in the median, and up to 1.0."], "on_the_method": {"caveats": ["D3's coefficients for Tl aren't steady in this crystal. As its lengths go from 85% to 102%, their change moves D3's energy by 8.9 meV per atom, by the program s-dftd3. In our tests of HSE06+D3, crystals in which it moved by over 8 meV per atom typically came out 2% larger in volume than in r²SCAN+rVV10, and others 3% smaller. So this cell and its energy may be false.", "D3's coefficients change steeply with this crystal's size, which may have given it a false cell, energy, modulus or magnetic order."]}}, "run_times": {"this_calculation": ["revPBE+D3 single point (8 atoms, 4×4×4 k-mesh, spin-polarised): 13 s on 4 vCPUs (Intel Xeon).", "revPBE+D3 relaxation, 2 runs (8 atoms): 9 s (4×4×4 k-mesh, 7 steps) and 9 s (6×6×6 k-mesh, 3 steps) on 4 vCPUs (AMD EPYC).", "revPBE+D3 single point with band energies, 3 runs (8 atoms, 4×4×4 k-mesh): from 5 s (bands at 32 k-points) to 5 s (bands at 9 k-points) on 4 vCPUs (AMD EPYC), summing to 15 s.", "s-dftd3, D3 dispersion energies at several volumes (8 atoms): 1 s on 4 vCPUs (Intel Xeon).", "Together these used 3.1 vCPU-minutes."]}}